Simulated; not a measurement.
{"formula": "Ba5Ga6", "space_group": "Cmmm", "property": "Bader charges", "method": {"name": "r²SCAN, with Bader's analysis of the density", "program": "our DFT code", "known_error": "In our tests on over 100 crystals, our DFT code's and VASP's mean charges of an element differed by 0.01 e in the median, and by about 0.3 e at most, in perchlorates, where our DFT code's match a calculation with all the electrons."}, "notes": ["Sites are numbered by element in the order of the structure's list, and are given only where an element's atoms differ by 0.05 e or more.", "A Bader charge is not an oxidation state: in a salt it's usually smaller, and in an alloy it also counts how the atoms share the space.", "Our own script averages the atoms' charges, and gives any maximum of the density on a bond between two like atoms of a non-metal or metalloid to those atoms.", "Electrons between the atoms, as in an electride, count as an atom's unless the density has a maximum there."], "caution": "The crystal's structure or ground state is in some doubt; see the notes after the results.", "structure": {"cell": {"a": 4.46, "b": 33.593, "c": 4.974}, "sites": [["Ba", "2a", 0, 0, 0], ["Ba", "4i", 0, 0.3889, 0], ["Ba", "4j", 0, 0.1956, 0.5], ["Ga", "4i", 0, 0.271, 0], ["Ga", "4j", 0, 0.079, 0.5], ["Ga", "4j", 0, 0.4616, 0.5]], "relaxed_in": "r²SCAN", "starting_structure": "a calculated one from the Alexandria database"}, "values": {"mean_charges_e": {"Ba": 1.13, "Ga": -0.94}, "charges_of_unlike_sites_e": {"Ba1": 1.22, "Ba2": 1.11, "Ba3": 1.1, "Ga1": -1.09, "Ga2": -1.06, "Ga3": -0.66}, "mean_basin_volumes_Å3": {"Ba": 33.3, "Ga": 34.3}}, "ground_state": {"method": "r²SCAN", "program": "our DFT code", "energy_above_hull_meV_per_atom": 34, "magnetic_order": "antiferromagnetic", "kind_of_order_is_decided_in_this_method": false}, "notes_on_the_results": {"notes": ["The remaining notes are on the crystal's structure and ground state.", "The crystal lies 34 meV per atom above another structure of this formula, one from the Materials Project in space group P6_3/mcm.", "Only some starts reach its moments, and DFT often gives such a metal moments that the real one lacks, so this one's may not be real."]}, "run_times": {"this_property": ["Our DFT code, r²SCAN single point with Bader charges, 2 runs (11 atoms, 400 k-points, spin-polarised): 2.0 to 5.1 min each on 16 vCPUs (AMD EPYC)."]}}